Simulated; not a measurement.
{"formula": "Ga2S3", "space_group": "I4_1md", "property": "Pockels effect", "method": {"name": "r²SCAN perturbation theory for χ⁽²⁾, the Raman tensors and the Born charges, and r²SCAN+rVV10 finite displacements for the vibrations at Γ, in a clamped cell at 0 K and at low optical frequency", "program": "The DFT code, with our own scripts for combining those by Veithen, Gonze and Ghosez's formula", "known_error": "In our tests on ten bulk crystals with gaps over 1.5 eV in r²SCAN, a main entry was typically 16% from the measured one and 0.6 to 1.3 times it, but three or four times off against films of AlN and GaN, and other entries were rougher."}, "notes": ["r is in Voigt's notation, with x, y and z along a, b and c. Symmetry gives the entries that aren't listed, and all change sign in the inverted crystal.", "Each largest value is over all polarisations of the light and directions of the field. The field's sense, which isn't given, is the one that makes r positive, and its parts' signs follow that.", "A field E changes the refractive index n by −n³rE/2.", "The remaining notes are on the crystal's structure and ground state.", "The gap in r²SCAN+rVV10 is typically 20 to 30% too narrow, by our tests."], "caution": "The crystal's structure or ground state is in some doubt; see the notes after the results.", "structure": {"cell": {"a": 6.737, "c": 10.522}, "sites": [["Ga", "8b", 0, 0.2333, 0], ["S", "4a", 0, 0, 0.6258], ["S", "8b", 0, 0.2493, 0.2165]], "relaxed_in": "r²SCAN+rVV10", "starting_structure": "a calculated one from the Alexandria database"}, "values": {"largest_r_pm_per_V": 1.62, "largest_n3r_pm_per_V": 15.8, "largest_n3r_over_the_permittivity_along_the_field_pm_per_V": 2.41, "of_the_largest_r": {"light_polarised": "along c", "field": "along c", "electrons_part_pm_per_V": 1.26, "ions_part_pm_per_V": 0.35, "clamped_permittivity_along_the_field": 6.54, "vibrations_that_give_most": [{"frequency_cm-1": 306, "part_pm_per_V": -0.82, "kinetic_energy": "94% on S"}, {"frequency_cm-1": 170, "part_pm_per_V": 0.68, "kinetic_energy": "70% on Ga and 30% on S"}, {"frequency_cm-1": 346, "part_pm_per_V": 0.58, "kinetic_energy": "84% on S and 16% on Ga"}]}, "r_pm_per_V": {"r33": -1.62, "r51": -0.27, "r13": 0.21}, "electrons_parts_pm_per_V": {"r33": -1.26, "r51": 0.37, "r13": 0.36}, "ions_parts_pm_per_V": {"r33": -0.35, "r51": -0.64, "r13": -0.15}, "refractive_indices_for_light_polarised": {"across c": 2.18, "along c": 2.135}}, "ground_state": {"method": "r²SCAN+rVV10", "program": "dft", "energy_above_hull_meV_per_atom": 31, "magnetic_order": "none"}, "notes_on_the_results": {"notes": ["The electrons' response keeps r²SCAN's own gap, which is about 3.1 eV on its k-mesh, though a mesh can miss the band edges. The cell is clamped, as above its acoustic resonances, so the part that a piezoelectric strain adds is left out.", "The product n³r is largest for about the same light and field as r.", "The ratio of n³r to the clamped permittivity along the field is largest for about the same light and field as r.", "The remaining notes are on the crystal's structure and ground state.", "The crystal lies 31 meV per atom above another structure of this formula, a measured one (COD 8101056) in space group Cc."]}, "run_times": {"this_property": ["r²SCAN DFPT Raman tensors and χ⁽²⁾ with their ground state (10 atoms, 3×3×3 k-mesh, 5×5×5 k-mesh for the density and further k-points of its own for the field's response): 99 s on 16 vCPUs (AMD EPYC).", "r²SCAN+rVV10 finite-difference Γ-point phonons with their ground state (10 atoms, 75 k-points): 42 s on 16 vCPUs (AMD EPYC).", "r²SCAN DFPT permittivity and Born charges with their ground state (10 atoms, 75 k-points, further k-points of its own for the field's response): 14 s on 16 vCPUs (AMD EPYC).", "Together these used 41 vCPU-minutes."]}}